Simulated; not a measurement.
{"formula": "RbSb", "space_group": "P2_12_12_1", "property": "the band gap in the modified Becke–Johnson potential, a semilocal stand-in for a hybrid", "method": {"name": "the mBJ potential, starting from the crystal as relaxed in r²SCAN+rVV10", "program": "VASP 6.6.1", "run_in": "mBJ", "in_general": "Tran and Blaha's potential (2009) is made for gaps. It is self-consistent on the ground state's structure and magnetic order, without spin–orbit coupling. In our tests against measured gaps, it erred by 0.2 eV without bias for 29 common s–p semiconductors, where r²SCAN was 0.55 too low. mBJ averaged 0.7 too low for wide-gap insulators, 0.4 for empty d shells and 1.3 for copper(I). Open d shells can be far off. VASP gives the potential and its levels, and our own scripts find the band edges.", "caveats": ["The authors of mBJ fitted its two parameters to the measured band gaps of 23 solids, and this crystal may have been among them."]}, "values": {"band_gap_in_mBJ_in_eV": 1.1, "excess_of_the_least_direct_gap_over_the_band_gap_in_mBJ_in_eV": 0}, "structure": {"cell": {"a": 7.188, "b": 7.288, "c": 12.781}, "sites": [["Rb", "4a", 0.0909, 0.101, 0.4177], ["Rb", "4a", 0.1756, 0.3388, 0.7844], ["Sb", "4a", 0.0891, 0.554, 0.533], ["Sb", "4a", 0.177, 0.1694, 0.1214]], "relaxed_in": "r²SCAN+rVV10", "starting_structure": "a measured one from the Crystallography Open Database"}, "notes_on_the_results": {"notes": ["Band gap in mBJ, by VASP, on the structure that r²SCAN+rVV10 gave: 1.10 eV, direct, at Γ.", "The potential's strength c, which follows from the cell's mean of |∇ρ|/ρ, is 1.23. Becke and Johnson's own potential has c = 1.", "Band gap in r²SCAN+rVV10 itself, by our DFT code in the ground state: 0.84 eV, direct, at Γ."]}, "run_times": {"this_calculation": ["VASP, mBJ ground state and band-edge search (16 atoms, 36 k-points): 12 min on 16 vCPUs (AMD EPYC)."]}}